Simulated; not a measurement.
{"formula": "Ti3CSe", "space_group": "Cmcm", "property": "orbital make-up of the electronic states", "method": {"name": "r²SCAN, with Löwdin's projections of the states", "program": "our DFT code", "known_error": "In our tests on 61 crystals, our DFT code and VASP agreed within 0.05 eV on a centre and 1 point on a share nine times in ten, but another choice of orbitals often changes a share by 10 to 60% of itself, and typically moves a centre by 0.1 eV, or by 0.3 for an early metal's d and 0.7 for a metal's p."}, "notes": ["Our DFT code projects the states on free atoms' orbitals, made orthogonal by Löwdin's method, and our own script averages over energy, so counts and shares are approximate.", "A shell's centre is the mean energy of the middle 80% of its filled states, over all its element's atoms, and its marks are the means around their 10% and 90% points. Its count includes its share of the bonds, so a formally empty shell has one too.", "Energies are from the Fermi level, and states are counted down to −17 eV. A shell may have gaps between its marks, so its centre is a mean and needn't be a level. Weight in a distant band can pull a mark far out, and the centre too.", "Densities of states are of both spins, and are converged to about 5%, except beside narrow peaks and in dips. Those at the Fermi level are averaged over about 0.1 eV, so beside a steep edge they take in its tail.", "The rest of the states lies in shells that aren't named, such as most elements' outer s, or in no orbital, as between the atoms. Most metals' empty p shells aren't projected on, so their neighbours' counts and shares take in part of that weight.", "These states are calculated without spin–orbit coupling, which would split Se 4p."], "structure": {"cell": {"a": 3.244, "b": 10.604, "c": 8.025}, "sites": [["Ti", "4c", 0, 0.0546, 0.25], ["Ti", "8f", 0, 0.3732, 0.0552], ["C", "4a", 0, 0, 0], ["Se", "4c", 0, 0.7418, 0.25]], "relaxed_in": "r²SCAN", "starting_structure": "a calculated one from the Alexandria database"}, "values": {"filled_shells": {"Ti 3d": {"electrons_per_atom": 3.0, "centre_eV": -2.4, "lower_mark_eV": -6.9, "upper_mark_eV": -0.5}, "C 2p": {"electrons_per_atom": 3.4, "centre_eV": -3.75, "lower_mark_eV": -5.2, "upper_mark_eV": -2.8}, "Se 4p": {"electrons_per_atom": 4.5, "centre_eV": -5.86, "lower_mark_eV": -7.2, "upper_mark_eV": -3.6}}, "states_at_the_fermi_level_per_eV_per_atom": 0.43, "mean_states_per_eV_per_atom_in_ranges_from_the_fermi_level": {"−1.5 to 0 eV": 0.57, "−0.3 to 0 eV": 0.36, "0 to 0.3 eV": 0.65, "0 to 1.5 eV": 0.84}, "shares_at_the_fermi_level_percent": {"Ti 3d": 87, "Se 4p": 3, "C 2p": 3, "the rest": 7}, "states_at_the_fermi_level_per_eV_per_atom_of_its_element": {"Ti 3d": 0.62, "C 2p": 0.057, "Se 4p": 0.071}}, "ground_state": {"method": "r²SCAN", "program": "our DFT code", "energy_above_hull_meV_per_atom": 0, "magnetic_order": "none"}, "notes_on_the_results": {"notes": ["Within 1.5 eV of the Fermi level the density of states, per eV and atom and averaged over about 0.1 eV, is highest (1.09) at +1.00 eV. Within 1.5 eV of the Fermi level it is lowest (0.35) at −0.10 eV."]}, "run_times": {"this_property": ["Our DFT code, r²SCAN single point with density of states (10 atoms, 605 k-points, 3,528-point k-mesh for the density of states): 32 s on 16 vCPUs (AMD EPYC)."]}}